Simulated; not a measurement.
{"material": "amorphous B₆₉Al₂₆Si₅ oxynitride with 18% N", "family": "silicate glasses and oxynitrides", "design": {"base": "B", "second": "Si", "second_percent": 5, "third": "Al", "third_percent": 26, "fourth": null, "fourth_percent": 0, "nitrogen": 18}, "nominal_atomic_percent": {"Al": 10.84, "B": 28.76, "N": 10.5, "O": 47.82, "Si": 2.08}, "method": "One cell of this glass, which learned potentials quenched from the melt and DFT then relaxed. One cell's values scatter about the glass's. Springs kept the hot anions from pairing. So fast a quench leaves more disorder than a real glass has, and the composition may really crystallise or unmix. VASP then calculated the cells in r²SCAN+rVV10 at one k-point, without spin. A cell counts as relaxed if no force is over 0.15 eV/Å. A learned potential proposes how the ions follow a strain or a field, and directions in which it slides are pinned. That can leave one cell's modulus a fifth too high. The moduli are Voigt's averages, an upper bound. Neighbours are counted within 1.32 times the cation's usual distance to its three nearest anions, and their means are over the cations. The mean bond length averages each kind of bond's median. The formation energy is from the elements' crystals and molecules, whose runs had their own cutoff and k-meshes, with no correction. The electrons' responses are plain r²SCAN's. The spectrum is of independent electrons on a finer mesh, with the empty bands raised by HSE06's shift. Tauc's line is fitted where α is 30,000 to 200,000 per cm, and no gap is given where it ends well below the cells' lowest transitions. The index is at 633 nm, from ε∞ in a finite field, with that spectrum's dispersion.", "check_against_measurements": {"summary": "Against measurements on dense films and bulk glasses of oxides and oxynitrides, this method's mean error, and its root-mean-square error in a change, were: density 1% low and 5% (45 cases); Young's modulus 18% low and 21% (29 cases); index 1% high and 3% (34 cases); dielectric constant κ 3% low and 37% (76 cases); Tauc gap 13% low and 23% (31 cases, and 1 with no value). Over amorphous materials of all sorts, they were 1% high and 2% for 50 bond lengths, and 1% high and 13% for 53 coordination numbers. No formation energy or thermal conductivity was compared.", "properties": {"density": {"bar": "met", "least_change_taken_as_resolved": "12%"}, "Young's modulus": {"bar": "missed, with an error in a change of 21% (23% among films), against a bar of 11% and 64% for predicting no change", "least_change_taken_as_resolved": "26%"}, "refractive index": {"bar": "missed, with an error in a change of 4.1% among films, against a bar of 3.5% and 19% for predicting no change", "least_change_taken_as_resolved": "7%"}, "dielectric constant κ": {"bar": "missed, with an error in a change of 37% (45% among films), against a bar of 15% and 90% for predicting no change", "least_change_taken_as_resolved": "57%"}, "Tauc gap": {"bar": "missed, with an error in a change of 23%, against a bar of 9% and 39% for predicting no change", "least_change_taken_as_resolved": "26%"}, "mean bond length": {"bar": "missed, with an error in a change of 2.7% among films, against a bar of 2% and 22% for predicting no change", "least_change_taken_as_resolved": "4%"}, "mean coordination number": {"bar": "missed, with an error in a change of 13% (15% among films), against a bar of 10% and 69% for predicting no change", "least_change_taken_as_resolved": "17%"}}}, "atoms_in_the_cell": {"Al": 11, "B": 28, "N": 11, "O": 48, "Si": 3}, "density_g_per_cm3": 2.243, "youngs_modulus_gpa": 58.194, "mean_coordination": 3.405, "mean_bond_length_angstrom": 1.549, "formation_energy_ev_per_atom": -2.359, "bulk_modulus_gpa": 44.296, "shear_modulus_gpa": 22.713, "failures": [], "structure_from_the_learned_potential": {"cubic_cell_side_angstrom": 10.624, "positions_angstrom": {"Al": [[0.548, 3.878, 10.373], [5.974, 7.868, 1.997], [8.264, 10.228, 9.014], [6.763, 5.872, 5.86], [9.373, 6.492, 1.014], [0.295, 1.103, 10.066], [2.357, 7.999, 8.385], [4.593, 5.619, 4.144], [1.806, 8.993, 4.039], [1.21, 5.602, 5.048], [8.105, 2.259, 3.649]], "B": [[0.068, 6.268, 9.226], [1.779, 0.033, 7.997], [3.28, 3.95, 8.597], [8.729, 9.78, 6.528], [4.661, 8.381, 4.405], [2.895, 2.072, 3.925], [3.701, 6.474, 6.194], [2.121, 2.486, 8.377], [4.539, 6.039, 9.795], [5.82, 3.582, 0.497], [6.496, 1.662, 9.68], [4.021, 8.137, 10.62], [10.214, 9.07, 10.498], [8.802, 2.561, 9.053], [1.249, 2.095, 1.875], [4.253, 3.406, 2.363], [7.625, 4.199, 1.726], [10.618, 0.219, 5.619], [9.723, 4.542, 2.95], [3.737, 2.616, 6.23], [7.896, 4.42, 7.435], [5.648, 5.315, 8.44], [9.808, 5.748, 6.955], [7.904, 8.181, 0.1], [0.194, 6.814, 3.196], [7.381, 10.429, 2.609], [1.291, 10.139, 1.43], [6.054, 3.382, 5.121]], "N": [[1.501, 1.189, 8.579], [1.073, 0.897, 1.08], [1.971, 3.669, 9.2], [9.908, 2.595, 9.845], [1.585, 2.085, 3.338], [6.627, 5.007, 7.482], [8.82, 4.971, 1.968], [9.267, 7.995, 10.482], [4.925, 8.865, 0.871], [3.259, 2.874, 7.552], [4.329, 4.853, 8.957]], "O": [[8.683, 5.053, 6.411], [1.939, 9.506, 7.537], [7.228, 9.325, 10.201], [3.368, 8.71, 9.619], [6.169, 4.7, 4.581], [7.783, 1.337, 9.177], [8.389, 9.532, 5.237], [7.166, 9.034, 2.973], [0.142, 6.285, 6.227], [7.53, 7.103, 4.907], [6.649, 0.226, 1.539], [0.823, 10.041, 4.989], [5.594, 0.637, 9.859], [7.4, 2.988, 2.263], [0.742, 9.143, 0.557], [4.912, 3.182, 5.822], [9.862, 10.258, 9.769], [7.911, 9.463, 7.549], [10.077, 7.431, 2.324], [3.03, 5.759, 5.172], [9.901, 10.427, 6.764], [10.327, 1.532, 5.302], [7.313, 7.307, 0.972], [6.313, 2.939, 9.989], [1.024, 3.883, 5.361], [5.701, 9.06, 4.983], [0.984, 7.184, 8.996], [3.915, 6.72, 0.157], [10.585, 5.596, 10.492], [1.166, 7.29, 4.02], [6.591, 4.66, 0.903], [5.752, 6.465, 9.246], [5.027, 7.307, 3.4], [7.083, 2.534, 5.026], [3.152, 6.981, 7.263], [0.997, 3.327, 1.349], [4.097, 4.663, 2.802], [0.104, 5.401, 3.446], [5.034, 6.522, 5.827], [4.71, 3.114, 1.087], [2.985, 1.895, 5.307], [1.964, 9.67, 2.476], [9.767, 5.786, 8.328], [3.408, 8.668, 4.632], [4.012, 2.302, 3.159], [9.692, 3.276, 3.624], [8.219, 0.566, 3.272], [8.361, 3.333, 8.059]], "Si": [[0.479, 2.688, 4.483], [5.881, 10.102, 0.326], [7.23, 8.628, 4.64]]}}, "structure_relaxed_by_dft": {"cubic_cell_side_angstrom": 10.593, "positions_angstrom": {"Al": [[0.541, 3.889, 10.37], [5.963, 7.823, 1.976], [8.255, 10.185, 8.975], [6.771, 5.858, 5.836], [9.289, 6.483, 1.029], [0.288, 1.119, 10.048], [2.344, 7.972, 8.359], [4.588, 5.589, 4.123], [1.822, 8.975, 4.032], [1.212, 5.597, 5.022], [8.09, 2.246, 3.641]], "B": [[0.028, 6.283, 9.21], [1.763, 0.043, 7.972], [3.277, 3.941, 8.603], [8.717, 9.713, 6.518], [4.662, 8.354, 4.4], [2.892, 2.028, 3.928], [3.698, 6.45, 6.179], [2.101, 2.495, 8.356], [4.525, 6.028, 9.793], [5.786, 3.566, 0.462], [6.473, 1.655, 9.608], [4.001, 8.121, 0.012], [10.202, 9.041, 10.462], [8.779, 2.565, 9.025], [1.24, 2.093, 1.892], [4.242, 3.353, 2.348], [7.582, 4.184, 1.73], [10.589, 0.209, 5.619], [9.695, 4.526, 2.942], [3.727, 2.602, 6.229], [7.868, 4.417, 7.413], [5.638, 5.31, 8.436], [9.761, 5.768, 6.913], [7.884, 8.155, 0.072], [0.177, 6.815, 3.183], [7.385, 10.409, 2.57], [1.314, 10.11, 1.431], [6.041, 3.362, 5.109]], "N": [[1.463, 1.203, 8.544], [1.082, 0.899, 1.085], [1.956, 3.677, 9.189], [9.855, 2.603, 9.859], [1.579, 2.071, 3.351], [6.603, 4.995, 7.467], [8.772, 4.955, 1.981], [9.246, 7.977, 10.429], [4.91, 8.848, 0.874], [3.261, 2.864, 7.549], [4.338, 4.829, 8.976]], "O": [[8.641, 5.066, 6.366], [1.924, 9.48, 7.522], [7.207, 9.309, 10.167], [3.356, 8.686, 9.588], [6.167, 4.682, 4.564], [7.762, 1.319, 9.106], [8.384, 9.508, 5.214], [7.164, 9.009, 2.928], [0.138, 6.297, 6.194], [7.524, 7.075, 4.85], [6.63, 0.252, 1.521], [0.819, 10.004, 4.973], [5.565, 0.636, 9.796], [7.354, 2.973, 2.271], [0.757, 9.108, 0.563], [4.887, 3.179, 5.791], [9.839, 10.239, 9.747], [7.904, 9.357, 7.535], [9.982, 7.428, 2.346], [3.025, 5.736, 5.147], [9.884, 10.371, 6.771], [10.298, 1.528, 5.323], [7.313, 7.265, 0.958], [6.306, 2.935, 9.922], [1.012, 3.886, 5.368], [5.711, 9.041, 4.952], [0.968, 7.18, 8.986], [3.89, 6.703, 0.186], [10.503, 5.593, 10.467], [1.164, 7.287, 3.995], [6.555, 4.64, 0.888], [5.736, 6.48, 9.23], [5.019, 7.277, 3.382], [7.064, 2.501, 5.017], [3.131, 6.943, 7.248], [0.966, 3.33, 1.378], [4.09, 4.609, 2.799], [0.114, 5.391, 3.422], [5.03, 6.509, 5.808], [4.685, 3.078, 1.056], [2.977, 1.857, 5.316], [2.007, 9.64, 2.468], [9.693, 5.824, 8.291], [3.408, 8.629, 4.648], [4.001, 2.245, 3.141], [9.667, 3.261, 3.623], [8.241, 0.563, 3.232], [8.376, 3.333, 8.012]], "Si": [[0.477, 2.683, 4.492], [5.854, 10.089, 0.315], [7.237, 8.605, 4.59]]}}, "run_times": ["melt and quench on the learned potential PET-MAD-S 1.6 (with VASP's single points, to correct its pressure), 6 runs (98 to 103 atoms): 8,010 to 8,315 s each on 4 vCPUs (AMD EPYC).", "r²SCAN+rVV10 relaxation in VASP, 6 runs (98 to 103 atoms): 315 to 520 s each on 16 vCPUs (AMD EPYC).", "r²SCAN response to a field in VASP, 4 runs (98 to 103 atoms): 901 to 1,214 s each on 16 vCPUs (AMD EPYC, Intel Xeon).", "r²SCAN+rVV10 force constants in VASP, 4 runs (98 to 103 atoms): 460 to 771 s each on 16 vCPUs (AMD EPYC).", "r²SCAN+rVV10 elastic constants in VASP, 6 runs (98 to 103 atoms): 624 to 1,373 s each on 16 vCPUs (AMD EPYC).", "HSE06 levels in VASP, 4 runs (98 to 103 atoms): 87 to 150 s each on 16 vCPUs (AMD EPYC, Intel Xeon).", "r²SCAN optical spectrum in VASP, 4 runs (98 to 103 atoms): 429 to 630 s each on 16 vCPUs (AMD EPYC).", "r²SCAN response to a field in VASP (again, by damped steps, as the Born charges had missed their sum rule) (101 atoms): 1,775 s on 16 vCPUs (AMD EPYC)."]}